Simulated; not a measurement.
{"formula": "Li2ZnSiO4", "space_group": "Pmn2_1", "property": "relaxed structure and formation energy", "method": {"name": "r²SCAN", "program": "dft", "known_error": "On oxides and halides in our tests, it missed measured formation enthalpies by 0.07 eV per atom and volumes by 1% on average. Its competing phases and elements may have used any of our builds. Put on one zero, their energies agreed within 0.13 meV per atom in nine of ten, but about one magnetic run in fifty ended in another state."}, "notes": ["A learned potential took the relaxation's first steps, and DFT finished it. No distortion of lower symmetry was looked for, except any that an order of spins or orbitals brings, so the crystal may be unstable against one.", "The hull is built from a list of measured and predicted phases of these elements, in the same method. Most of those were relaxed by a learned potential and then loosely by DFT, which in a few left the potential's cell as it was.", "A label such as O1 counts that element's sites, in the structure's order.", "The formation energy is relative to bcc Li, hcp Zn, diamond Si and O₂ molecules.", "The gap in r²SCAN is typically 20 to 30% too narrow, by our tests."], "values": {"formation_energy_eV_per_atom": -2.496, "energy_above_hull_meV_per_atom": 0, "cohesive_energy_eV_per_atom": 5.08, "band_gap_eV": 4.63, "gap_is_direct": false, "least_direct_gap_eV": 4.66, "density_g_per_cm3": 3.54, "volume_Å3_per_atom": 10.06, "magnetic_order": "none", "dimensions_of_bonding": 3, "is_polar": true, "nearest_neighbours_Å": {"Si–O": 1.63, "Li–O": 1.92, "Zn–O": 1.97}, "neighbours": {"Li": "4 O at 1.92 to 1.97 Å [LiO₄ tetrahedron, angles 104 to 116°]", "Zn": "4 O (3 at 1.97 and 1 at 1.98 Å) [ZnO₄ tetrahedron, angles 106 to 119°]", "Si": "4 O (1 at 1.63 and 3 at 1.64 Å) [SiO₄ tetrahedron]", "O1": "1 Si at 1.64 Å, 2 Li at 1.96 Å and 1 Zn at 1.98 Å", "O2": "1 Si at 1.63 Å, 2 Li at 1.92 Å and 1 Zn at 1.97 Å", "O3": "1 Si at 1.64 Å, 2 Li at 1.95 and 1.97 Å and 1 Zn at 1.97 Å"}, "shortest_distances_of_other_pairs_Å": {"Li–Si": 3.0, "Li–Li": 3.02, "Li–Zn": 3.03, "Zn–Si": 3.03}, "lowest_mixture_of_other_formulas": [{"formula": "Li2SiO3", "space_group": "Cmc2_1", "share_of_atoms": 0.75, "formation_energy_eV_per_atom": -2.734, "structure_is_from": "the Materials Project"}, {"formula": "ZnO", "space_group": "P6_3mc", "share_of_atoms": 0.25, "formation_energy_eV_per_atom": -1.636, "structure_is_from": "the Materials Project"}], "energy_above_that_mixture_meV_per_atom": -36}, "structure": {"cell": {"a": 6.073, "b": 5.366, "c": 4.938}, "sites": [["Li", "4b", 0.2485, 0.1672, 0], ["Zn", "2a", 0, 0.3391, 0.4978], ["Si", "2a", 0, 0.6723, 0.9934], ["O", "2a", 0, 0.3826, 0.0996], ["O", "2a", 0, 0.6738, 0.6625], ["O", "4b", 0.22, 0.8187, 0.1031]], "relaxed_in": "r²SCAN", "before_relaxation": {"source": "a calculated one from the Materials Cloud three-dimensional crystals database, as copied in the data set Massive Atomic Diversity", "space_group": "Pmn2_1", "cell": {"a": 6.065, "b": 5.384, "c": 4.949}, "sites": [["Li", "4b", 0.2484, 0.1671, 0], ["Zn", "2a", 0, 0.3403, 0.4976], ["Si", "2a", 0, 0.6717, 0.9939], ["O", "2a", 0, 0.3812, 0.1004], ["O", "2a", 0, 0.6736, 0.6617], ["O", "4b", 0.2211, 0.8196, 0.104]]}}, "notes_on_the_results": {"notes": ["Through its 4 O, Li shares corners with 4 Li (Li–O–Li 100 to 105°), 4 Zn and 4 Si. Through its 4 O, Zn shares corners with 8 Li and 4 Si. Through its 4 O, Si shares corners with 8 Li and 4 Zn.", "Another structure of this formula, one from OQMD in space group Pc, lies 3 meV per atom below the crystal, which counts as a tie, and has nearly the same volume.", "Another structure of this formula, one from the Materials Project in space group P2_1/c, lies 3 meV per atom above the crystal, which counts as a tie, and its volume is about 3% larger.", "No moments survive from a start with parallel spins.", "The band gap is indirect, from the zone-boundary point k = (0, 0.5, 0) to Γ. The least direct gap lies at Γ. Here k is in the reciprocal axes of the conventional cell."]}, "run_times": {"relaxation_and_ground_state": ["r²SCAN single point, 2 runs (16 atoms): 17 s (240 k-points) and 23 s (72 k-points, spin-polarised) on 4 vCPUs (AMD EPYC).", "r²SCAN relaxation (16 atoms, 72 k-points, 5 steps): 15 s on 4 vCPUs (AMD EPYC).", "r²SCAN single point with band energies (16 atoms, 72 k-points, bands at 91 k-points): 9 s on 16 vCPUs (AMD EPYC).", "r²SCAN single point with band energies (16 atoms, 72 k-points, bands at 8 k-points): 10 s on 4 vCPUs (AMD EPYC).", "Together these used 6.7 vCPU-minutes."]}}